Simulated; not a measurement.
{"formula": "Mg13Co", "space_group": "C2/m", "property": "surface energy and work function", "of": {"face": "(0 0 1)", "terminations": ["Mg, with Mg at 0.46 Å and 2 Mg at 1.06 Å beneath it as cut", "Mg, with 2 Mg at 0.60 Å beneath it as cut"]}, "method": {"name": "r²SCAN on a slab", "program": "dft", "known_error": "In our r²SCAN tests on four faces of Fe and Ni, work functions were 0.25 to 1.0 eV too low, and Fe's mean surface energy matched measurement; other magnets' are untested."}, "notes": ["The slab was started in the crystal's magnetic order, and no other was tried at the face.", "The surface stress is rough: in our test on one face of a metal, it went from 0.8 to 1.9 N/m with the mesh and the thickness.", "The moments are sizes, for each element's outermost atoms, however deep those lie. Each is within a sphere whose radius is about 0.4 of its atom's shortest bond, so a change in that bond at the face changes the value by that alone.", "The cut breaks 48.2 Mg–Mg (2.96 to 3.64 Å) and 1.9 Mg–Co (2.81 Å) bonds per nm², for the two new faces together.", "The slab's two sides differ, so its energy and stress are their means, and any pair of numbers is in the order of the terminations.", "The slab is bare and stoichiometric. A learned potential (PET-OMat) chose its cut and starting positions, from which r²SCAN relaxed it, with its middle held. A reconstruction may have been missed, and no other thickness was tried.", "The remaining notes are on the crystal's structure and ground state.", "r²SCAN puts the magnetic metals Cr, Fe and Co too low in energy beside many of their compounds, so one that has been made can seem unstable, most of all where that element is among its competing phases.", "r²SCAN can give a metal moments that are too large, or that the real one lacks, and can choose the wrong order."], "structure": {"cell": {"a": 12.356, "b": 8.732, "c": 5.615, "beta": 102}, "sites": [["Mg", "2a", 0, 0, 0], ["Mg", "4i", 0.2164, 0, 0.3744], ["Mg", "4i", 0.3874, 0, 0.0842], ["Mg", "8j", 0.0763, 0.2871, 0.3142], ["Mg", "8j", 0.1705, 0.1709, 0.806], ["Co", "2c", 0, 0, 0.5]], "relaxed_in": "r²SCAN", "starting_structure": "a calculated one from the Open Quantum Materials Database", "slab": {"atoms": 56, "thickness_A": 11.0, "surface_cell": {"a": 8.73, "b": 12.36, "gamma": 90.0}}}, "values": {"mean_surface_energy_J_per_m2": 0.88, "work_function_eV": [3.45, 3.58], "mean_tensile_surface_stress_averaged_over_directions_N_per_m": 0.7, "outer_atoms_move_out_from_slab_middle_A": [{"Mg": -0.22}, {"Mg": -0.23}], "moment_within_spheres_of_topmost_atoms_μB": [{"Co": 1.57}, {"Co": 1.55}], "their_moment_within_spheres_in_the_crystal_μB": [{"Co": 1.29}, {"Co": 1.29}]}, "ground_state": {"method": "r²SCAN", "program": "dft", "energy_above_hull_meV_per_atom": 51, "magnetic_order": "antiferromagnetic"}, "notes_on_the_results": {"notes": ["Another cut of this face gives 0.88 J/m²."]}, "run_times": {"this_property": ["The learned potential PET-OMat, first guess at the structure, which DFT may not use (28 atoms): 11 s on 4 vCPUs (AMD EPYC).", "The learned potential PET-OMat, screening and relaxations of candidate slabs, 4 runs: from 56 s (at most 96 atoms, 1 face) to 4.3 min (at most 133 atoms, 4 faces) on 16 vCPUs, summing to 10 min.", "r²SCAN relaxation in a fixed cell, 4 runs (spin-polarised, cell with vacuum): from 2.8 min (28 atoms, 35 k-points, 5 steps) to 5.7 min (56 atoms, 15 k-points, 5 steps) on 16 vCPUs (Intel Xeon), summing to 16 min.", "r²SCAN single point, 7 runs (spin-polarised): from 2.8 min (28 atoms, 420 k-points) to 5.4 min (56 atoms, 35 k-points, cell with vacuum) on 16 vCPUs (Intel Xeon), summing to 30 min.", "Together these used 15 vCPU-hours.", "These runs were for 4 cuts of its faces together."]}}